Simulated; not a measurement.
{"formula": "KSnAs", "space_group": "P6_3mc", "property": "large polarons", "method": {"name": "r²SCAN+rVV10, by Fröhlich's model and Feynman's solution of it, from the band masses, the Born charges and the vibrations at Γ, with the response to a field in r²SCAN", "program": "dft", "known_error": "In our tests on six simple semiconductors and halides, the electrons' coupling lay within 20% of the value that follows from measurements in five (listed by Devreese, arXiv:cond-mat/0004497) and was half of it in CuCl (whose measured phonon we took from memory), and holes, edges of d or f bands and compounds of Pb, Bi or Po weren't tested."}, "notes": ["Spin–orbit coupling is left out. Where an edge is made of the levels of Sn or As, other than s levels, it can change that carrier's mass severalfold, and the other values change with the mass.", "Masses are in electron masses, at the polar phonons' energy from each band edge, and α is the Fröhlich coupling. The model leaves out short-range forces, which can trap a carrier whatever its α.", "Here k is in the reciprocal vectors of the cell that is given."], "caution": "Some of these results are doubtful; see the notes after them.", "structure": {"cell": {"a": 4.115, "c": 12.682}, "sites": [["K", "2b", "1/3", "2/3", 0], ["Sn", "2a", 0, 0, 0.2181], ["As", "2b", "1/3", "2/3", 0.3221]], "relaxed_in": "r²SCAN+rVV10", "starting_structure": "a measured one from the Crystallography Open Database"}, "values": {"electron_frohlich_coupling": 0.223, "electron_polaron_binding_meV": 4.7, "electron_polaron_mass_m_e": 0.11, "hole_frohlich_coupling": 0.457, "hole_polaron_binding_meV": 9.8, "hole_polaron_mass_m_e": 0.44, "mean_longitudinal_polar_phonon_meV": 21}, "ground_state": {"method": "r²SCAN+rVV10", "program": "dft", "energy_above_hull_meV_per_atom": 0, "magnetic_order": "none"}, "notes_on_the_results": {"notes": ["ε∞ is 8.75 and ε₀ is 11.1, and 1/ε∞ − 1/ε₀, as a mean over directions, is 0.0257. The longitudinal polar modes that screen most lie between 12 and 25 meV.", "Electrons, at Γ: the conductivity mass is 0.11, and α uses ⟨√m⟩² = 0.11. Summed over the polar modes, α is 0.22, and with a mean phonon of 21 meV the length √(ħ/2mω) is 40.3 Å. The polaron is bound by 4.7 meV, and its mass is 0.11.", "Holes, at a point near k = (0.05, 0, 0): the conductivity mass is 0.38, and α uses ⟨√m⟩² = 0.60. Summed over the polar modes, α is 0.46, and with a mean phonon of 21 meV the length √(ħ/2mω) is 17.2 Å. The polaron is bound by 9.8 meV, and its mass is 0.44. With the band's anisotropy, the coupling is taken to add to the polaron's mass as α = 0.83 would in a round band. By direction and band, the masses run from about 0.14 to 3.2 or more, so one mass stands for them only roughly. At Γ the valence bands are within 0.03 eV of this edge, which a parabola with that conductivity mass wouldn't be, so the holes' values are rough.", "With so narrow a calculated gap, ε∞ and a light band's mass can be far off, and the polarons' values with them.", "The remaining notes are on the crystal's structure and ground state.", "At its size, the gap in r²SCAN+rVV10 is typically 20 to 40% too narrow, by our tests, and can be under half the real one."]}, "run_times": {"this_property": ["r²SCAN+rVV10 finite-difference Γ-point phonons with their ground state (6 atoms, 243 k-points): 21 s on 16 vCPUs (AMD EPYC).", "r²SCAN DFPT permittivity and Born charges with their ground state (6 atoms, 243 k-points, further k-points of its own for the field's response): 57 s on 16 vCPUs (AMD EPYC).", "r²SCAN+rVV10 single point with band energies, 3 runs (6 atoms, 192 k-points): from 5 s (bands at 1 k-point) to 30 s (bands at 92 k-points) on 4 vCPUs, summing to 54 s.", "Together these used 24 vCPU-minutes."]}}